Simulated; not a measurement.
{"formula": "BaPdAgSb2", "space_group": "P4/nmm", "property": "Mössbauer parameters", "of": {"nucleus": "121Sb"}, "method": {"name": "r²SCAN+rVV10", "program": "dft", "known_error": "In our tests its isomer shifts missed 16 measured ones by 0.5 mm/s on average, and its quadrupole couplings missed 83 measured ones of various elements, three of them Sb's, by 10% in the median."}, "notes": ["The parameters are for atoms at rest. Velocities are for the γ ray of 37.13 keV. The coupling is eQVzz, for the ground level's tabulated quadrupole moment Q of −543 mb (Stone, IAEA, INDC(NDS)-0833, 2021). A site's number counts its element's sites in the structure's order.", "The isomer shift is against InSb, from the density at the nucleus by a straight line that is fitted to the measured shifts of 16 sites. In our tests that line put InSb itself at +0.47 mm/s, and not at zero. How well it ranks similar crystals hasn't been tested.", "Spin–orbit coupling is left out, which can move the gradients at and beside Sb. In our tests it moved some heavy elements' by next to nothing, and Bi's in Bi₂Se₃ by over half."], "values": {"sites": {"Sb1": {"isomer_shift_mm_per_s": -1.7, "quadrupole_coupling_mm_per_s": 11.96, "Vzz_1e21_V_per_m2": -27.3, "asymmetry": 0, "Vzz_axis": "along c"}, "Sb2": {"isomer_shift_mm_per_s": 1.24, "quadrupole_coupling_mm_per_s": -1.56, "Vzz_1e21_V_per_m2": 3.55, "asymmetry": 0, "Vzz_axis": "along c (towards a neighbouring Ag)"}}, "mean_isomer_shift_mm_per_s": -0.23}, "structure": {"origin_choice": 2, "cell": {"a": 4.829, "c": 10.962}, "sites": [["Ba", "2c", 0.25, 0.25, 0.2398], ["Pd", "2a", 0.75, 0.25, 0], ["Ag", "2c", 0.25, 0.25, 0.6374], ["Sb", "2b", 0.75, 0.25, 0.5], ["Sb", "2c", 0.25, 0.25, 0.8878]], "relaxed_in": "r²SCAN+rVV10", "starting_structure": "a calculated one from the Open Quantum Materials Database"}, "ground_state": {"method": "r²SCAN+rVV10", "program": "dft", "energy_above_hull_meV_per_atom": 82, "magnetic_order": "none"}, "notes_on_the_results": {"notes": ["By Löwdin's projections, Sb1's valence shell holds 1.73 s and 3.59 p electrons, of which the p orbital along the axis of Vzz holds 1.38 electrons, and the two across it 1.10 each on average; Sb2's valence shell holds 1.55 s and 3.62 p electrons, of which the p orbital along the axis of Vzz holds 1.20 electrons, and the two across it 1.21 each on average. These counts move charge from anions to cations, so they compare only between sites with like neighbours, and to about 0.03 electron. In our tests such counts followed large changes of a gradient, but not always those of about 10%. In a few test crystals an s electron was worth about −19 mm/s of shift, and a p electron +1.", "The remaining notes are on the crystal's structure and ground state.", "The crystal lies 82 meV per atom above another structure of this formula, one from OQMD in space group P4/nmm too but with its atoms arranged differently."]}, "run_times": {"this_property": ["r²SCAN+rVV10 single point with electric field gradients, 2 runs (10 atoms): 15 s (1,568 k-points) and 16 s (726 k-points) on 16 vCPUs.", "r²SCAN+rVV10 single point (10 atoms, 384 k-points): 2.8 min on 4 vCPUs (Intel Xeon).", "Together these used 19 vCPU-minutes."]}}